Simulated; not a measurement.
{"formula": "BaGa7", "space_group": "C2/m", "property": "optical response and colour of a metal", "method": {"name": "r²SCAN", "program": "dft", "known_error": "In our tests on 21 metals, its reflectance near 633 nm missed the measured one by 4 percentage points in the median, but by 19 to 28 in copper, TiN and AuAl₂, and in an earlier test by 38 in VN."}, "notes": ["The spectrum is that of independent particles, without local fields or spin–orbit coupling. The free electrons' damping isn't calculated, but taken as 0.1 eV. The transitions between bands are smeared by 0.1 eV, and their lifetimes, which would smooth peaks and dips, are left out.", "A reflectance is a flat surface's at normal incidence, and the colour is that of its mirror reflection in daylight. They and ε are means over polarisations. The film is free-standing and has that mean ε, and the sunlight is AM1.5G. The sphere is far smaller than the wavelength, and a value for a range is a mean over photon energy.", "The lowest plasmon is taken as the first energy at which ε₁ rises through zero with an ε₂ under 2, or under 5 if that zero is sharp. The strongest peak of energy loss can lie far higher. Over 8 eV ε₁ often grazes zero, so the plasmon can be many eV wide, and another zero could have counted. Its energy hasn't been tested against measurement."], "structure": {"cell": {"a": 10.832, "b": 6.975, "c": 5.029, "beta": 113.71}, "sites": [["Ba", "2a", 0, 0, 0], ["Ga", "2b", 0, 0.5, 0], ["Ga", "4i", 0.2576, 0, 0.7258], ["Ga", "8j", 0.1322, 0.3186, 0.6428]], "relaxed_in": "r²SCAN", "starting_structure": "a calculated one from the Alexandria database"}, "values": {"unscreened_plasma_energy_of_free_electrons_eV": 4.69, "least_unscreened_plasma_energy_over_polarisations_eV": 3.63, "polarisation_of_plasmon_and_onset": "in the direction in which the crystal conducts best", "lowest_plasmon_eV": 12.14, "interband_onset_eV": null, "reflectance_percent": {"450 nm": 68, "550 nm": 69, "633 nm": 69, "650 nm": 69}, "permittivity_at_633_nm": {"ε1": -12, "ε2": 34}, "interband_ε2": {"0.5 eV": 64, "0.75 eV": 55, "1 eV": 58, "1.25 eV": 59, "1.5 eV": 46, "2 eV": 33, "3 eV": 19, "5 eV": 3.8}, "plasmonic_quality_−ε1/ε2_at_633_nm": 0.35, "colour_CIELAB": {"L*": 86, "a*": 0, "b*": 1, "C*": 1}, "sunlight_absorbed_by_an_opaque_piece_percent": 30, "daylight_through_a_10_nm_film_percent": 13, "width_of_hyperbolic_range_eV": 0.0, "absorption_of_a_small_sphere_in_water_um2_per_um3": {"400 to 700 nm": 9.3, "700 to 1350 nm": 2.6}, "mean_interband_ε2_from_800_to_2500_nm": 56}, "ground_state": {"method": "r²SCAN", "program": "dft", "energy_above_hull_meV_per_atom": 107, "magnetic_order": "none"}, "notes_on_the_results": {"notes": ["The free electrons' plasma energy is 4.69 eV (6.3 at 10° from c, 3.7 along b and 3.6 nearly perpendicular to the bc plane). The plasmon is given for light polarised in the direction in which the crystal conducts best. With the transitions between bands, the lowest plasmon lies at 12.14 eV, where that polarisation's ε₁ rises through zero and ε₂, with the free electrons' part, is 0.23.", "For light polarised in the direction in which the crystal conducts best, the ε₂ of the transitions between bands is already over 1 at 0.3 eV, the lowest energy that is looked at, so no onset is given. A clear window, in which it stays under 1 just above the plasmon, is looked for only where the plasmon lies under 5 eV.", "At 633 nm, depending on the polarisation, the reflectance runs from 66 to 73%, a contrast of 7 points.", "The absorption of a small sphere of it in water has no strong, clear peak between 0.5 and 5 eV, but rises to 73 μm² per μm³ by 5 eV. The sphere's plasmon needs ε₁ near −3.5 and a small ε₂.", "From 0.41 eV to 1.42 eV, ε₁ is negative for one polarisation and positive for another. But to count as hyperbolic it has to be larger in size than ε₂ in both, and no such range is 0.05 eV wide. Within that stretch it comes nearest at 0.82 eV, where ε is −34 + 68i at 7° from c and 26 + 52i nearly perpendicular to the bc plane."]}, "run_times": {"this_property": ["r²SCAN single point with independent-particle optics (8 atoms, 384 k-points, 192-point k-mesh for the optics, 107 bands, k·p interpolation between the k-points): 1.8 min on 4 vCPUs (AMD EPYC)."]}}